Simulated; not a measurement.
{"formula": "Bi6RuO12", "space_group": "P-1", "property": "effective masses", "method": {"name": "HSE06 without spin–orbit coupling or phonons, as the bare bands' conductivity masses, averaged over each edge's carriers at 300 K", "program": "dft"}, "notes": ["The masses are averaged over any magnetic domains, with the moments held in their order, which a real crystal may have lost at 300 K.", "Holes at 300 K, from the DFT code's levels in HSE06, without spin–orbit coupling, which isn't set up here for magnets. The sums are on a k-mesh of 720 points, which is filled where there are carriers. HSE06's levels were found at 584 distinct points, and give a gap of 0.38 eV.", "Spin–orbit coupling on its heavy atoms can change the masses markedly.", "The remaining notes are on the crystal's structure and ground state.", "Without a U, r²SCAN can turn an insulating oxide or halide with moments into a metal.", "The magnetic orders were compared without spin–orbit coupling, which is strong on Ru, and can change which is lowest.", "r²SCAN can give a metal moments that are too large, or that the real one lacks, and can choose the wrong order."], "caution": "Some of these results are doubtful; see the notes after them.", "values": {"electron_mass_mₑ": 1.1, "electron_mass_in_the_lightest_direction_mₑ": 0.54, "electron_mass_in_the_heaviest_direction_mₑ": 6.5, "electron_density_of_states_mass_mₑ": 1.2, "effective_density_of_conduction_states_at_300_K_per_cm3": 3.1e+19, "hole_mass_mₑ": 2.4, "hole_mass_in_the_lightest_direction_mₑ": 1.3, "hole_mass_in_the_heaviest_direction_mₑ": 16, "hole_density_of_states_mass_mₑ": 4.1, "effective_density_of_valence_states_at_300_K_per_cm3": 2.1e+20}, "structure": {"cell": {"a": 6.677, "b": 6.686, "c": 6.745, "alpha": 98.69, "beta": 101.7, "gamma": 100.14}, "sites": [["Bi", "2i", 0.1476, 0.5865, 0.2908], ["Bi", "2i", 0.2913, 0.143, 0.5837], ["Bi", "2i", 0.4176, 0.7076, 0.8532], ["Ru", "1a", 0, 0, 0], ["O", "2i", 0.0144, 0.7153, 0.935], ["O", "2i", 0.0717, 0.977, 0.2894], ["O", "2i", 0.1748, 0.4159, 0.5426], ["O", "2i", 0.2948, 0.0683, 0.9898], ["O", "2i", 0.4255, 0.5514, 0.1772], ["O", "2i", 0.4413, 0.8004, 0.5584]], "relaxed_in": "r²SCAN", "starting_structure": "a calculated one from the Alexandria database"}, "ground_state": {"method": "r²SCAN", "program": "dft", "energy_above_hull_meV_per_atom": 25, "magnetic_order": "antiferromagnetic"}, "notes_on_the_results": {"notes": ["Electrons at 300 K, from the DFT code's levels in HSE06, without spin–orbit coupling, which isn't set up here for magnets. The sums are on a k-mesh of 1,296 points, which is filled where there are carriers. HSE06's levels were found at 420 distinct points, and give a gap of 0.39 eV.", "Over all their valleys, the conductivity mass is 0.54 mₑ at 7° from b, 1.23 at 5° from a and 6.53 at 4° from the normal to the ab plane, with a harmonic mean of 1.06. The density-of-states mass is 1.15 mₑ, and so the complexity factor is 1.1, which is that mass over the conductivity mass's harmonic mean in all three directions, both unrounded, to the power 3/2. Among the calculated states within 0.1 eV of the edge, the next band of its spin lies at least 0.86 eV higher at the same wavevector.", "The magnetic cell is twice as large as the crystal's primitive cell. That folds the bands, so the next band can be the same one, brought from another wavevector.", "The least direct gap is only 0.58 eV. Light masses often go nearly as that gap, and then share HSE06's error in it. Their mean at 300 K can be well above the mass at the edge itself.", "Over all their valleys, the conductivity mass is 1.32 mₑ at 19° from a, 2.33 at 23° from the normal to the ac plane and 16.4 at 2° from the normal to the ab plane, with a harmonic mean of 2.40. The density-of-states mass is 4.06 mₑ, and so the complexity factor is 2.2, which is that mass over the conductivity mass's harmonic mean in all three directions, both unrounded, to the power 3/2. Somewhere among the calculated states within 0.1 eV of the edge, the band meets the next of its spin.", "HSE06 can hold up moments and open a false gap in a compound of a 4d or 5d metal that is really a metal, as many ruthenates and molybdates are.", "The remaining notes are on the crystal's structure and ground state.", "The crystal's relaxation began in space group R-3 with 19 atoms in the primitive cell, and didn't keep that symmetry.", "Against the structure on which the magnetic orders were first compared, the lowest one's relaxation strains the crystal by up to 1.9% and shifts atoms by up to 0.12 Å."], "on_the_method": {"known_error": "We have no test on magnets or on so narrow a gap, and in our tests on 15 crystals without moments and with gaps over 1 eV, HSE06's electron masses were typically 10% from the measured ones, while holes' are less sure."}}, "run_times": {"this_property": ["HSE06 single point with band energies, 142 runs (38 atoms, 24 k-points, spin-polarised): from 13 min (bands at 1 k-point) to 63 min (bands at 7 k-points) on 32 vCPUs, summing to 68 h.", "PBEsol+U single point, 6 runs (38 atoms, 9 k-points, spin-polarised): 21 to 38 s each on 4 vCPUs, summing to 2.7 min.", "PBEsol+U search for the lowest filling of the orbitals (38 atoms, 9 k-points, spin-polarised, light settings): 32 s on 4 vCPUs (AMD EPYC).", "Together these used 2180 vCPU-hours."]}}